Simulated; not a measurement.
{"formula": "Cs3PbNp3S8", "space_group": "R-3m", "property": "orbital make-up of the electronic states", "method": {"name": "r²SCAN+rVV10, with Löwdin's projections of the states", "program": "our DFT code", "known_error": "In our tests on 61 crystals, our DFT code and VASP agreed within 0.05 eV on a centre and 1 point on a share nine times in ten, but another choice of orbitals often changes a share by 10 to 60% of itself, and typically moves a centre by 0.1 eV, or by 0.3 for an early metal's d and 0.7 for a metal's p."}, "notes": ["Our DFT code projects the states on free atoms' orbitals, made orthogonal by Löwdin's method, and our own script averages over energy, so counts and shares are approximate.", "A shell's centre is the mean energy of the middle 80% of its filled states, over all its element's atoms, and its marks are the means around their 10% and 90% points. Its count includes its share of the bonds, so a formally empty shell has one too.", "Energies are from the Fermi level, and states are counted down to −12 eV, or −17 for Cs 5p, Pb 6s, Pb 6p, Np 6d and S 3p. A shell may have gaps between its marks, so its centre is a mean and needn't be a level. Weight in a distant band can pull a mark far out, and the centre too.", "In reality the 5f states of Np are much changed by spin–orbit coupling and by correlation, which are left out, so their figures are only a rough guide.", "Densities of states are of both spins, and are converged to about 5%, except beside narrow peaks and in dips. Those at the Fermi level are averaged over about 0.1 eV, so beside a steep edge they take in its tail.", "The empty d shell of Cs isn't projected on, though those of Ca, Sr and Ba are. So the other atoms' figures take in part of that weight, and can read up to about a fifth higher than they would beside one of those three.", "The rest of the states lies in shells that aren't named, such as most elements' outer s, or in no orbital, as between the atoms. Most metals' empty p shells aren't projected on, so their neighbours' counts and shares take in part of that weight.", "The d shell of Np is wide enough to take in part of the neighbours' states, so its weight in the filled states and at the Fermi level can be too high.", "These states are calculated without spin–orbit coupling, which would split Cs 5p and Pb 6p.", "The remaining notes are on the crystal's structure and ground state.", "A partly filled 5f shell has several states in r²SCAN, and a calculation can end in one that is up to 0.1 eV per atom above the lowest, with another gap and another ranking of the magnetic orders.", "The ground state's moments on neptunium are the spins alone, without the orbital moments that spin–orbit coupling brings. The real moments on neptunium, and their order, may be quite different, or they may vanish.", "r²SCAN puts the filled 5f levels of neptunium too high and the empty ones too low, which can close a gap, and then makes its magnetic order unreliable.", "The ground state's two gaps alone don't show whether spin–orbit coupling has inverted the bands.", "r²SCAN+rVV10 can give a metal moments that are too large, or that the real one lacks, and can choose the wrong order."], "caution": "The crystal's structure or ground state is in some doubt; see the notes after the results.", "values": {"filled_shells": {"Cs 5p": {"electrons_per_atom": 6.0, "centre_eV": -9.29, "lower_mark_eV": -9.8, "upper_mark_eV": -9.0}, "Pb 6s": {"electrons_per_atom": 1.9, "centre_eV": -6.9, "lower_mark_eV": -9.7, "upper_mark_eV": -1.1}, "Pb 6p": {"electrons_per_atom": 1.6, "centre_eV": null, "lower_mark_eV": null, "upper_mark_eV": -2.3}, "Np 6d": {"electrons_per_atom": 2.1, "centre_eV": null, "lower_mark_eV": null, "upper_mark_eV": -2.2}, "Np 5f": {"electrons_per_atom": 4.0, "centre_eV": -1.22, "lower_mark_eV": -2.5, "upper_mark_eV": -0.5}, "S 3p": {"electrons_per_atom": 4.7, "centre_eV": -2.83, "lower_mark_eV": -4.0, "upper_mark_eV": -1.8}}, "states_at_the_fermi_level_per_eV_per_atom": 0.3, "mean_states_per_eV_per_atom_in_ranges_from_the_fermi_level": {"−1.5 to 0 eV": 0.51, "−0.3 to 0 eV": 0.22, "0 to 0.3 eV": 0.28, "0 to 1.5 eV": 0.56}, "shares_at_the_fermi_level_percent": {"Np 5f": 87, "S 3p": 6, "Np 6d": 5, "the rest": 2}, "states_at_the_fermi_level_per_eV_per_atom_of_its_element": {"Pb 6s": 0.0, "Pb 6p": 0.018, "Np 6d": 0.066, "Np 5f": 1.28, "S 3p": 0.032}}, "structure": {"cell": {"a": 8.255, "c": 23.995}, "sites": [["Cs", "9d", 0.5, 0, 0.5], ["Pb", "3a", 0, 0, 0], ["Np", "9e", 0.5, 0, 0], ["S", "6c", 0, 0, 0.2723], ["S", "18h", 0.1551, 0.8449, 0.6058]], "relaxed_in": "r²SCAN+rVV10", "starting_structure": "a calculated one from the Alexandria database"}, "ground_state": {"method": "r²SCAN+rVV10", "program": "our DFT code", "energy_above_hull_meV_per_atom": 16, "magnetic_order": "ferromagnetic", "kind_of_order_is_decided_in_this_method": false}, "notes_on_the_results": {"notes": ["Part of Pb 6p lies far down, among the s bands, which pull its lower mark down to −12.4 eV, and can pull its centre too, which comes out at −4.38 eV, so neither is given as a value.", "Part of Np 6d lies far down, among the s bands, which pull its lower mark down to −12.7 eV, and can pull its centre too, which comes out at −4.83 eV, so neither is given as a value.", "Within 1.5 eV of the Fermi level the density of states, per eV and atom and averaged over about 0.1 eV, is highest (1.37) at −1.10 eV. It stays above half of that from −1.23 to −0.73 eV. Within 1.5 eV of the Fermi level it is lowest (0.012) at −0.35 eV.", "The remaining notes are on the crystal's structure and ground state.", "The magnetic order is undecided, since the lowest states are too close to rank with confidence.", "The gap depends on the order: in r²SCAN+rVV10 and on the same k-points, another state, with opposed spins and no net moment, has a gap of 0.37 eV."]}, "run_times": {"this_property": ["Our DFT code, r²SCAN+rVV10 single point with density of states (15 atoms, 5×5×5 k-mesh, 10×10×10 k-mesh for the density of states, spin-polarised): 4.3 min on 16 vCPUs (Intel Xeon)."]}}